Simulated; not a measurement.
{"formula": "C15H16N2O3S", "space_group": "P-1", "property": "relaxed structure and formation energy", "method": {"name": "r²SCAN+rVV10", "program": "dft", "known_error": "On molecular and organic crystals with hydrogen in our tests, none with a Hubbard U, it put 14 formation energies 0.1 eV per atom below their measured enthalpies, and made volumes 5% too small, on average. Its competing phases and elements may have used any of our builds. Put on one zero, their energies agreed within 0.13 meV per atom in nine of ten, but about one magnetic run in fifty ended in another state."}, "notes": ["The hull is built from a list of measured and predicted phases of these elements, in the same method. Most of those were relaxed by a learned potential and then loosely by DFT, which in a few left the potential's cell as it was.", "The formation energy leaves out zero-point energy, which matters with so much hydrogen, and in our tests those of compounds rich in N–H bonds lay 0.06 to 0.19 eV per atom below their measured enthalpies.", "The cohesive energy is relative to free atoms, and not to free molecules.", "An organic compound can lie far above the hull and still keep, since its bonds change only over high barriers.", "The groups are judged by their atoms' distances, and leave out bonds to metals.", "A label such as C1 counts that element's sites, in the structure's order.", "The formation energy is relative to graphite, H₂ molecules, O₂ molecules, N₂ molecules and orthorhombic S₈.", "Our list of phases has no other structure of this formula, so none was compared.", "In a crystal of molecules, the gap in r²SCAN+rVV10 was typically 35 to 45% narrower than by G₀W₀ in our tests."], "values": {"formation_energy_eV_per_atom": -0.201, "energy_above_hull_meV_per_atom": 187, "cohesive_energy_eV_per_atom": 4.91, "band_gap_eV": 3.0, "gap_is_direct": false, "least_direct_gap_eV": 3.01, "density_g_per_cm3": 1.45, "volume_Å3_per_atom": 9.45, "magnetic_order": "none", "covalent_groups_of_non_metals_per_formula_unit": {"C15H16N2O3S": 1}, "dimensions_of_bonding": 0, "is_polar": false, "nearest_neighbours_Å": {"H–N": 1.02, "C–H": 1.08, "C–O": 1.23, "C–C": 1.38, "O–S": 1.44}, "neighbours": {"C1, C2, C5, C6, C9, C11, C14 and C15": "1 H at 1.08 to 1.09 Å and 2 C at 1.38 to 1.40 Å (C–C–C 119 to 122°)", "C3": "2 C at 1.39 Å (121° apart) and 1 S at 1.76 Å", "C4 and C13": "1 N at 1.40 to 1.42 Å and 2 C at 1.39 to 1.40 Å", "C7 and C8": "3 H at 1.09 Å and 1 C at 1.50 Å", "C10": "1 O at 1.23 Å, 1 N at 1.36 Å and 1 C at 1.50 Å", "C12": "3 C (1 at 1.39, 1 at 1.40 and 1 at 1.50 Å)", "H1, H2, H4, H5, H6, H7, H8, H9, H10, H11, H12, H13, H14 and H16": "1 C at 1.08 to 1.09 Å", "H3 and H15": "1 N at 1.02 to 1.03 Å, facing 1 O at 1.82 to 1.97 Å (N–H···O 156 to 165°)", "O1 and O2": "1 S at 1.44 to 1.45 Å", "O3": "1 C at 1.23 Å", "N1": "1 H at 1.02 Å and 2 C at 1.36 and 1.40 Å (C–N–C 128°)", "N2": "1 H at 1.03 Å, 1 C at 1.42 Å and 1 S at 1.63 Å (C–N–S 122°)", "S": "2 O at 1.44 and 1.45 Å (119° apart), 1 N at 1.63 Å and 1 C at 1.76 Å"}, "lowest_mixture_of_other_formulas": [{"formula": "C", "share_of_atoms": 0.392}, {"formula": "(NH4)2S", "space_group": "Fm-3m", "share_of_atoms": 0.297, "formation_energy_eV_per_atom": -0.377, "structure_is_from": "OQMD"}, {"formula": "H2O", "space_group": "R-3", "share_of_atoms": 0.243, "formation_energy_eV_per_atom": -1.067, "structure_is_from": "the Materials Project"}, {"formula": "CH4", "space_group": "I-43m", "share_of_atoms": 0.068, "formation_energy_eV_per_atom": -0.258, "structure_is_from": "the Materials Project"}], "energy_above_that_mixture_meV_per_atom": 187}, "structure": {"cell": {"a": 7.979, "b": 8.202, "c": 12.876, "alpha": 70.69, "beta": 77.22, "gamma": 61.92}, "sites": [["C", "2i", 0.0414, 0.4844, 0.2277], ["C", "2i", 0.0695, 0.3572, 0.1698], ["C", "2i", 0.1294, 0.6071, 0.1864], ["C", "2i", 0.1862, 0.3504, 0.071], ["C", "2i", 0.2434, 0.6035, 0.0876], ["C", "2i", 0.2713, 0.4773, 0.029], ["C", "2i", 0.2648, 0.052, 0.4183], ["C", "2i", 0.3123, 0.0231, 0.8893], ["C", "2i", 0.3015, 0.7955, 0.598], ["C", "2i", 0.3265, 0.1686, 0.9286], ["C", "2i", 0.3294, 0.4319, 0.4723], ["C", "2i", 0.3794, 0.8639, 0.4944], ["C", "2i", 0.411, 0.4993, 0.3703], ["C", "2i", 0.4052, 0.6165, 0.6657], ["C", "2i", 0.4341, 0.2514, 0.538], ["H", "2i", 0.0478, 0.5116, 0.6954], ["H", "2i", 0.0035, 0.2593, 0.2013], ["H", "2i", 0.139, 0.1335, 0.0588], ["H", "2i", 0.1513, 0.1485, 0.464], ["H", "2i", 0.1583, 0.8848, 0.6261], ["H", "2i", 0.1944, -0.0118, 0.9309], ["H", "2i", 0.186, 0.5205, 0.5], ["H", "2i", 0.1998, 0.0289, 0.3613], ["H", "2i", 0.3122, 0.6989, 0.0568], ["H", "2i", 0.2944, 0.0788, 0.8009], ["H", "2i", 0.3583, 0.4759, 0.952], ["H", "2i", 0.3439, 0.5633, 0.7459], ["H", "2i", 0.354, 0.1227, 0.3688], ["H", "2i", 0.3682, 0.1994, 0.6167], ["H", "2i", 0.4017, 0.7329, 0.2406], ["H", "2i", 0.4462, 0.8933, 0.9002], ["O", "2i", 0.0286, 0.2478, 0.6472], ["O", "2i", 0.0738, 0.9486, 0.1822], ["O", "2i", 0.4391, 0.2389, 0.8823], ["N", "2i", 0.2083, 0.2163, 0.0186], ["N", "2i", 0.3151, 0.6883, 0.303], ["S", "2i", 0.1069, 0.7641, 0.2599]], "relaxed_in": "r²SCAN+rVV10", "before_relaxation": {"source": "a measured one from the Crystallography Open Database", "space_group": "P-1", "cell": {"a": 8.222, "b": 8.388, "c": 13.08, "alpha": 71.48, "beta": 75.75, "gamma": 61.26}, "sites": [["C", "2i", 0.0671, 0.4668, 0.2307], ["C", "2i", 0.0926, 0.3424, 0.1737], ["C", "2i", 0.1436, 0.5924, 0.1855], ["C", "2i", 0.1941, 0.3407, 0.072], ["C", "2i", 0.2424, 0.593, 0.0839], ["C", "2i", 0.2674, 0.4695, 0.0264], ["C", "2i", 0.2835, 0.0295, 0.4211], ["C", "2i", 0.3142, 0.0199, 0.8897], ["C", "2i", 0.3172, 0.7962, 0.601], ["C", "2i", 0.3207, 0.169, 0.9255], ["C", "2i", 0.3305, 0.4442, 0.4692], ["C", "2i", 0.3932, 0.8481, 0.4974], ["C", "2i", 0.4103, 0.4946, 0.3661], ["C", "2i", 0.4142, 0.6276, 0.6695], ["C", "2i", 0.429, 0.2739, 0.5355], ["H", "2i", 0.001, 0.5335, 0.7011], ["H", "2i", 0.041, 0.2581, 0.204], ["H", "2i", 0.164, 0.135, 0.0573], ["H", "2i", 0.197, 0.1197, 0.4623], ["H", "2i", 0.198, 0.8765, 0.6254], ["H", "2i", 0.2028, 0.0059, 0.924], ["H", "2i", 0.2113, 0.5244, 0.4938], ["H", "2i", 0.2163, 0.0081, 0.3804], ["H", "2i", 0.2931, 0.678, 0.0537], ["H", "2i", 0.3141, 0.0543, 0.8123], ["H", "2i", 0.333, 0.4724, 0.9575], ["H", "2i", 0.3612, 0.5963, 0.7399], ["H", "2i", 0.3676, 0.0759, 0.3722], ["H", "2i", 0.3738, 0.2399, 0.6047], ["H", "2i", 0.391, 0.714, 0.244], ["H", "2i", 0.4215, 0.9038, 0.9098], ["O", "2i", 0.0152, 0.2547, 0.6524], ["O", "2i", 0.0919, 0.9247, 0.1794], ["O", "2i", 0.4166, 0.2474, 0.8735], ["N", "2i", 0.2155, 0.2082, 0.0194], ["N", "2i", 0.32, 0.6759, 0.2974], ["S", "2i", 0.12, 0.7501, 0.2564]]}}, "measured": ["Measured at an unlisted temperature: a = 8.222 Å, b = 8.388 Å, c = 13.080 Å, α = 71.48°, β = 75.75° and γ = 61.26° (John et al., Acta Crystallographica E, 2010; COD 2227046). The relaxed volume is 6.1% smaller. In the measured cell, the relaxed fractional coordinates put every atom but H within 0.22 Å of its measured place, and every H within 0.35 Å. A measured place of H is often rough, above all where it was found with X-rays, which hardly see H and put it too near the atom that it is bonded to."], "notes_on_the_results": {"notes": ["DFT reaches this structure both by itself and after a learned potential has taken the relaxation's first steps. No distortion of lower symmetry was looked for, except any that an order of spins or orbitals brings, so the crystal may be unstable against one.", "Its volume ends 6% smaller than in the measured structure from which it began. The calculation leaves out thermal and zero-point expansion.", "The strongest bonds, judged by their lengths, form separate C₁₅H₁₆O₃N₂S groups, and the shortest contact between those is H–O at 1.82 Å. Between atoms other than H it is O–N at 2.83 Å.", "No moments survive from a start with parallel spins.", "The band gap is indirect, from the zone-boundary point k = (0.5, 0.5, 0) to Γ. The least direct gap lies at a point near k = (0.44, 0.33, −0.22). Here k is in the reciprocal axes of the conventional cell."]}, "run_times": {"relaxation_and_ground_state": ["The learned potential PET-MAD, first guess at the structure, which DFT may not use (74 atoms): 71 s on 4 vCPUs (AMD EPYC).", "r²SCAN+rVV10 single point, 2 runs (74 atoms, 18 k-points, spin-polarised): 14 to 19 s each on 16 vCPUs (AMD EPYC).", "r²SCAN+rVV10 relaxation, 4 runs (74 atoms): from 13 s (18 k-points, 2 steps) to 44 s (18 k-points, 14 steps) on 16 vCPUs (AMD EPYC), summing to 2.0 min.", "r²SCAN+rVV10 single point with band energies, 2 runs (74 atoms, 18 k-points): 19 s (bands at 30 k-points) and 31 s (bands at 95 k-points) on 16 vCPUs (AMD EPYC).", "Together these used 59 vCPU-minutes."]}}